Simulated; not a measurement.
{"formula": "HfCoAs", "space_group": "F-43m", "property": "effective masses", "method": {"name": "r²SCAN without spin–orbit coupling or phonons, as the bare bands' conductivity masses, averaged over each edge's carriers at 300 K", "program": "The DFT code and BoltzTraP2 26.3.1", "known_error": "We have no test on the edges of a gap that may lie between d levels, whose masses depend strongly on the functional."}, "notes": ["The distance to the next band is the least at one k-point, among the states within 0.1 eV of the edge.", "Spin–orbit coupling splits a degenerate valence top, and in our tests on nine cubic crystals made the holes' density-of-states mass 1.8 times lighter.", "Coordinates of k are in the reciprocal axes of the conventional cell.", "The remaining notes are on the crystal's structure and ground state.", "The gap in r²SCAN is typically 20 to 30% too narrow, by our tests."], "caution": "Some of these results are doubtful; see the notes after them.", "values": {"electron_mass_mₑ": 1.2, "electron_density_of_states_mass_mₑ": 6.8, "effective_density_of_conduction_states_at_300_K_per_cm3": 4.4e+20, "conduction_bottom_at": "X", "distance_to_the_next_conduction_band_eV": 1.14, "hole_mass_mₑ": 1.3, "hole_density_of_states_mass_mₑ": 5.4, "effective_density_of_valence_states_at_300_K_per_cm3": 3.2e+20, "valence_top_at": "L", "distance_to_the_next_valence_band_eV": 0.0}, "structure": {"cell": {"a": 5.769}, "sites": [["Hf", "4a", 0, 0, 0], ["Co", "4c", 0.25, 0.25, 0.25], ["As", "4b", 0.5, 0.5, 0.5]], "relaxed_in": "r²SCAN", "starting_structure": "a calculated one from the Alexandria database"}, "ground_state": {"method": "r²SCAN", "program": "dft", "energy_above_hull_meV_per_atom": 0, "magnetic_order": "none"}, "notes_on_the_results": {"notes": ["Two bands meet at the valence top.", "HSE06 puts the conduction bottom near k = (0.57, 0, 0), so the electrons' masses may differ from these.", "HSE06 puts the valence top at Γ, so the holes' masses may differ from these."]}, "run_times": {"this_property": ["r²SCAN single point with band energies, 7 runs (3 atoms, 6×6×6 k-mesh): from 5 s (bands at 1 k-point) to 19 s (bands at 320 k-points) on 4 vCPUs (AMD EPYC), summing to 71 s.", "BoltzTraP2, band interpolation and Boltzmann transport (3 atoms, 4 bands, 623 irreducible k-points): 52 s on 4 vCPUs (Intel Xeon).", "Together these used 8.2 vCPU-minutes."]}}